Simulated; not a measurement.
{"formula": "Sn4GeTe4Se", "space_group": "R3m", "property": "Pockels effect", "method": {"name": "r²SCAN perturbation theory for χ⁽²⁾, the Raman tensors and the Born charges, and r²SCAN+rVV10 finite displacements for the vibrations at Γ, in a clamped cell at 0 K and at low optical frequency", "program": "The DFT code, with our own scripts for combining those by Veithen, Gonze and Ghosez's formula", "known_error": "The error of these figures isn't known, since our tests against measurement counted no such run."}, "notes": ["If spin–orbit coupling, which this response leaves out, makes the real gap narrower than r²SCAN's is without it, the electrons' response is probably larger, and if it closes or inverts the gap these values don't hold.", "Where a cation has a lone pair, as Pb, Bi and Sn can, r²SCAN can greatly overstate the polar distortion, as it did in PbTiO₃ and Sn₂P₂S₆.", "The remaining notes are on the crystal's structure and ground state.", "The ground state's two gaps alone don't show whether spin–orbit coupling has inverted the bands.", "With spin–orbit coupling a gap in r²SCAN+rVV10 is usually too narrow, unless the bands are inverted, so it needn't be nearer the real one than the gap without."], "caution": "Some of these results are doubtful; see the notes after them.", "structure": {"cell": {"a": 4.357, "c": 54.724}, "sites": [["Sn", "3a", 0, 0, 0], ["Sn", "3a", 0, 0, 0.1933], ["Sn", "3a", 0, 0, 0.4033], ["Sn", "3a", 0, 0, 0.5966], ["Ge", "3a", 0, 0, 0.8021], ["Te", "3a", 0, 0, 0.1089], ["Te", "3a", 0, 0, 0.3023], ["Te", "3a", 0, 0, 0.7056], ["Te", "3a", 0, 0, 0.899], ["Se", "3a", 0, 0, 0.501]], "relaxed_in": "r²SCAN+rVV10", "starting_structure": "a calculated one from the Materials Project"}, "values": {"largest_r_pm_per_V": null, "largest_n3r_pm_per_V": null, "largest_n3r_over_the_permittivity_along_the_field_pm_per_V": null}, "ground_state": {"method": "r²SCAN+rVV10", "program": "dft", "energy_above_hull_meV_per_atom": 28, "magnetic_order": "none"}, "notes_on_the_results": {"notes": ["This run failed a check, so its figures are only in these notes, as calculated, and aren't given as values. In r²SCAN+rVV10 the gap is only 0.26 eV, under our limit of 0.3 eV, below which a response of third order may be far off. In r²SCAN+rVV10 the least direct gap is only 0.34 eV, under our limit of 0.7 eV, below which a response of third order depends strongly on the gap, and may not be converged.", "The electrons' response keeps r²SCAN's own gap, which is about 0.4 eV on its k-mesh, though a mesh can miss the band edges. The cell is clamped, as above its acoustic resonances, so the part that a piezoelectric strain adds is left out.", "r in pm/V, with its electrons' and its ions' parts in brackets, and x along a and z along c: r₅₁ = −86.3 (−6.62, −79.7), r₂₂ = +35.6 (+6.71, +28.9), r₃₃ = −21.1 (−4.12, −17.0), r₁₃ = −16.3 (−5.86, −10.4), and symmetry gives the rest.", "The largest coefficient for any polarisation of the light and direction of the field is 108 pm/V, for light polarised at θ = 51° from z and φ = 30° from x, and a field at θ = 80° from z and φ = 30° from x. The clamped permittivity along that field is 424.", "Of that coefficient, taken as positive, the electrons give +11.2 pm/V and the ions +96.3. The ions' largest parts come from the vibrations at 26 cm⁻¹ (+54.5 pm/V, with its kinetic energy 41% on Ge, 30% on Te and 22% on Sn) and 51 cm⁻¹ (+34.4 pm/V, with 45% on Sn, 30% on Te and 18% on Se). An assumed error of 0.06 eV/Å² in the force constants could change the largest r by about 16.4 pm/V.", "The electrons' refractive index n at low frequency is 6.489 for light polarised across c and 6.102 along it. A field E changes the refractive index n by −n³rE/2.", "The product n³r reaches 27345 pm/V, for about the same light and field as r.", "The ratio of n³r to the clamped permittivity along the field reaches 108 pm/V, for light polarised at θ = 53° from z and φ = 30° from x, and a field at θ = 19° from z and φ = 30° from x. There n is 6.342, the clamped permittivity is 122, and r is 52.1 pm/V, of which the electrons give +8.48 pm/V and the ions +43.6. The ions' largest parts come from the vibrations at 26 cm⁻¹ (+18.3 pm/V, with its kinetic energy 41% on Ge, 30% on Te and 22% on Sn) and 51 cm⁻¹ (+11.6 pm/V, with 45% on Sn, 30% on Te and 18% on Se). An assumed error of 0.06 eV/Å² in the force constants could change the r in the largest n³r over the permittivity by about 5.70 pm/V.", "The remaining notes are on the crystal's structure and ground state.", "In r²SCAN+rVV10, a gap as narrow as this crystal's is often half the real one, or less."]}, "run_times": {"this_property": ["r²SCAN DFPT Raman tensors and χ⁽²⁾ with their ground state (10 atoms, 49 k-points, 392-point k-mesh for the density and further k-points of its own for the field's response): 79 min on 16 vCPUs (Intel Xeon).", "r²SCAN+rVV10 finite-difference Γ-point phonons with their ground state, 2 runs (10 atoms): 66 s (169 k-points) and 6.5 min (675 k-points) on 16 vCPUs (AMD EPYC).", "r²SCAN DFPT permittivity and Born charges with their ground state (10 atoms, 169 k-points, 675-point k-mesh for the density and further k-points of its own for the field's response): 14 s on one H100 GPU.", "Together these used 23 vCPU-hours and 14 s of an H100."]}}